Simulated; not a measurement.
{"formula": "Sr6Pd2Au", "space_group": "P-31m", "property": "plasma frequency and Fermi velocity", "method": {"name": "r²SCAN", "program": "The DFT code and BoltzTraP2 26.3.1", "known_error": "In our tests on 28 metals, its plasma frequencies missed the measured ones by 13% in the median and were mostly too high, most of all in the magnets Fe and FeSn, at 1.7 and 2.6 times the measured."}, "notes": ["BoltzTraP2 interpolated the bands from 522 irreducible k-points. The sums over the Fermi surface are at 300 K, without spin–orbit coupling. The plasma frequency is Drude's, unscreened. All electrons are taken to have one mean free path λ, which isn't calculated. Correlations that make electrons heavier are left out."], "values": {"plasma_frequency_eV": 2.16, "rms_fermi_velocity_1e5_m_per_s": 3.46, "resistivity_times_mean_free_path_1e-16_ohm_m2": 39.8, "lowest_plasma_frequency_eV": 1.9, "highest_plasma_frequency_eV": 2.27, "resistivity_times_mean_free_path_along_best_axis_1e-16_ohm_m2": 37.8, "resistivity_times_mean_free_path_along_worst_axis_1e-16_ohm_m2": 44.5}, "structure": {"cell": {"a": 7.541, "c": 7.219}, "sites": [["Sr", "6k", 0.3369, 0, 0.2401], ["Pd", "2c", "1/3", "2/3", 0], ["Au", "1b", 0, 0, 0.5]], "relaxed_in": "r²SCAN", "starting_structure": "a calculated one from the Alexandria database"}, "ground_state": {"method": "r²SCAN", "program": "dft", "energy_above_hull_meV_per_atom": 24, "magnetic_order": "none"}, "notes_on_the_results": {"notes": ["The plasma frequency is 2.27 eV in the ab plane and 1.90 along c, with a root mean square of 2.16. On their own k-mesh, these sums have 0.59 states per eV and atom at the Fermi level.", "The resistivity times λ is 37.8 × 10⁻¹⁶ Ω m² in the ab plane and 44.5 along c, with a harmonic mean of 39.8."]}, "run_times": {"this_property": ["r²SCAN single point with band energies (9 atoms, 150 k-points, bands at 37 k-points): 26 s on 4 vCPUs (AMD EPYC).", "r²SCAN single point with band energies, 6 runs (9 atoms, 150 k-points): from 12 s (bands at 88 k-points) to 26 s (bands at 320 k-points) on 16 vCPUs, summing to 2.0 min.", "BoltzTraP2, band interpolation and Boltzmann transport, 4 runs (9 atoms): from 3 s (5 bands, 37 irreducible k-points) to 5 s (6 bands, 522 irreducible k-points) on 4 vCPUs (AMD EPYC), summing to 15 s.", "Together these used 35 vCPU-minutes."]}}